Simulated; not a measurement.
{"formula": "GaAsO4", "space_group": "C222_1", "property": "Pockels effect", "method": {"name": "r²SCAN perturbation theory for χ⁽²⁾, the Raman tensors, the Born charges and the vibrations at Γ, in a clamped cell at 0 K and at low optical frequency", "program": "The DFT code, with our own scripts for combining those by Veithen, Gonze and Ghosez's formula", "known_error": "In our tests on ten bulk crystals with gaps over 1.5 eV in r²SCAN, a main entry was typically 16% from the measured one and 0.6 to 1.3 times it, but three or four times off against films of AlN and GaN, and other entries were rougher."}, "notes": ["r is in Voigt's notation, with x, y and z along a, b and c. Symmetry gives the entries that aren't listed, and all change sign in the inverted crystal.", "Each largest value is over all polarisations of the light and directions of the field. The field's sense, which isn't given, is the one that makes r positive, and its parts' signs follow that.", "A field E changes the refractive index n by −n³rE/2.", "A direction in square brackets is a lattice vector's.", "The remaining notes are on the crystal's structure and ground state.", "A real form can lie above another if it is made at high pressure or temperature. DFT can also misrank two forms, as r²SCAN puts rutile above anatase, and hcp Co above bcc.", "The gap in r²SCAN is typically 20 to 30% too narrow, by our tests."], "caution": "The crystal's structure or ground state is in some doubt; see the notes after the results.", "structure": {"cell": {"a": 7.045, "b": 7.067, "c": 7.144}, "sites": [["Ga", "4a", 0.1755, 0, 0], ["As", "4b", 0, 0.3291, 0.25], ["O", "8c", 0.0215, 0.2025, 0.0515], ["O", "8c", 0.1922, 0.4671, 0.282]], "relaxed_in": "r²SCAN", "starting_structure": "a calculated one from the Materials Project"}, "values": {"largest_r_pm_per_V": 0.37, "largest_n3r_pm_per_V": 1.71, "largest_n3r_over_the_permittivity_along_the_field_pm_per_V": 0.36, "of_the_largest_r": {"light_polarised": "at θ = 63° from z and φ = 45° from x", "field": "at θ = 39° from z and φ = 134° from x", "electrons_part_pm_per_V": 0.1, "ions_part_pm_per_V": 0.28, "clamped_permittivity_along_the_field": 5.03, "vibrations_that_give_most": [{"frequency_cm-1": 872, "part_pm_per_V": 0.21, "kinetic_energy": "86% on O and 13% on As"}, {"frequency_cm-1": 176, "part_pm_per_V": 0.13, "kinetic_energy": "59% on O, 27% on Ga and 13% on As"}, {"frequency_cm-1": 516, "part_pm_per_V": -0.11, "kinetic_energy": "57% on O, 22% on Ga and 21% on As"}]}, "of_the_largest_n3r_over_the_permittivity": {"light_polarised": "along [110]", "field": "along c", "refractive_index": 1.66, "r_pm_per_V": 0.36, "electrons_part_pm_per_V": 0.16, "ions_part_pm_per_V": 0.21, "clamped_permittivity_along_the_field": 4.62, "vibrations_that_give_most": [{"frequency_cm-1": 872, "part_pm_per_V": 0.35, "kinetic_energy": "86% on O and 13% on As"}, {"frequency_cm-1": 176, "part_pm_per_V": 0.22, "kinetic_energy": "59% on O, 27% on Ga and 13% on As"}]}, "r_pm_per_V": {"r63": 0.36, "r52": 0.3, "r41": -0.29}, "electrons_parts_pm_per_V": {"r63": 0.16, "r52": 0.16, "r41": 0.16}, "ions_parts_pm_per_V": {"r63": 0.21, "r52": 0.14, "r41": -0.45}, "refractive_indices_for_light_polarised": {"along a": 1.661, "along b": 1.66, "along c": 1.655}}, "ground_state": {"method": "r²SCAN", "program": "dft", "energy_above_hull_meV_per_atom": 13, "magnetic_order": "none"}, "notes_on_the_results": {"notes": ["The electrons' response keeps r²SCAN's own gap, which is about 4.2 eV on its k-mesh, though a mesh can miss the band edges. The cell is clamped, as above its acoustic resonances, so the part that a piezoelectric strain adds is left out.", "The product n³r is largest for about the same light and field as r.", "The remaining notes are on the crystal's structure and ground state.", "The crystal lies 13 meV per atom above another structure of this formula, a measured one (COD 1518033) in space group P3_121."]}, "run_times": {"this_property": ["r²SCAN DFPT Raman tensors and χ⁽²⁾ with their ground state (12 atoms, 48 k-points, further k-points of its own for the field's response): 37 s on 16 vCPUs (Intel Xeon).", "r²SCAN DFPT Γ-point phonons, permittivity and Born charges with their ground state (12 atoms, 72 k-points, further k-points of its own for the field's response): 74 s on 16 vCPUs (Intel Xeon).", "Together these used 30 vCPU-minutes."]}}